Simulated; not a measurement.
{"formula": "NaCr(CO3)(PO4)", "space_group": "P2_1", "property": "magnetic ground state among collinear orders", "method": {"name": "r²SCAN+U (U = 1 eV on Cr)", "program": "dft", "known_error": "On oxides and halides with a U in our tests, it told rightly whether a magnet has a net moment or is an antiferromagnet in 158 of 184, missed measured ordered moments by 0.3 μB on average, and gave an order to 10 of 11 that really have none. Its competing phases and elements may have used any of our builds. Put on one zero, their energies agreed within 0.13 meV per atom in nine of ten, but about one magnetic run in fifty ended in another state."}, "notes": ["The moments are spins alone, and a site's is that within a sphere whose radius is about 0.4 of its atom's shortest bond.", "A label such as O4 counts that element's sites, in the structure's order."], "caution": "Some of these results are doubtful; see the notes after them.", "values": {"magnetic_order": "ferromagnetic", "kind_of_order_is_decided_in_this_method": false, "net_moment_μB_per_formula_unit": 2.0, "magnetisation_T": 0.17, "site_moments_μB": {"Cr": 1.73, "O4": -0.04, "O7": -0.06}, "list_of_orders": [{"order": "parallel spins", "energy_meV_per_magnetic_atom": 0}, {"order": "spins opposed in none of the Cr–Cr pairs at 4.79 Å, none at 5.07 Å and all at 7.16 Å", "energy_meV_per_magnetic_atom": 0.3}, {"order": "spins opposed in none of the Cr–Cr pairs at 4.79 Å, all at 5.07 Å and none at 7.16 Å", "energy_meV_per_magnetic_atom": 1.7}, {"order": "spins opposed in none of the Cr–Cr pairs at 4.79 Å, all at 5.07 Å and all at 7.16 Å", "energy_meV_per_magnetic_atom": 2.0}, {"order": "spins opposed in all of the Cr–Cr pairs at 4.79 Å, all at 5.07 Å and none at 7.16 Å", "energy_meV_per_magnetic_atom": 7.2}]}, "structure": {"cell": {"a": 5.099, "b": 6.181, "c": 8.886, "beta": 87.1}, "sites": [["Na", "2a", 0.1706, 0, 0.3005], ["Cr", "2a", 0.2379, 0.1863, 0.8385], ["C", "2a", 0.3627, 0.201, 0.5801], ["P", "2a", 0.2897, 0.693, 0.9336], ["O", "2a", 0.1182, 0.1944, 0.6324], ["O", "2a", 0.1133, 0.7043, 0.0778], ["O", "2a", 0.2186, 0.5001, 0.8358], ["O", "2a", 0.2341, 0.8914, 0.8333], ["O", "2a", 0.4419, 0.192, 0.4487], ["O", "2a", 0.4209, 0.1852, 0.0288], ["O", "2a", 0.5202, 0.2148, 0.6966]], "relaxed_in": "r²SCAN+U (U = 1 eV on Cr)", "starting_structure": "a calculated one from the Materials Project"}, "ground_state": {"method": "r²SCAN+U", "program": "dft", "energy_above_hull_meV_per_atom": 80}, "notes_on_the_results": {"notes": ["By their coarse meshes of k-points, the list's energies can be several meV off.", "The crystal's relaxation moved far from the starting structure.", "The magnetic order is undecided, since the lowest states are too close to rank with confidence. One of them has opposed spins and no net moment, and the values are for another.", "This is the lowest state found from 17 collinear starts. The list's distances and energies, per Cr, are from rougher runs with fewer k-points, on the structure relaxed from parallel spins. With the full k-points, and relaxed only where that promised a gain, the best other state lies 0.3 meV per Cr higher. In the rougher runs, an opposed order at +4.0 meV per Cr has a gap in r²SCAN+U that is 0.23 eV wider than parallel spins'. The list leaves out further states, from +3.1 up.", "The electrons with a U may settle in several states, and this is the lowest that a search found in this cell.", "In our tests on oxides of tetravalent or pentavalent Cr, so narrow a gap in r²SCAN with a U was typically a quarter of HSE06's. So it may be several times too narrow, though the only one that we could set against measurement was too wide."]}}